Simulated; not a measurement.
{"formula": "AlPSe", "space_group": "C2/m", "property": "phonon spectrum", "method": {"name": "harmonic phonons by finite displacements in r²SCAN+rVV10", "program": "The DFT code for the forces and phonopy 4.13 for the interpolation, with our own scripts for the force constants and sums", "known_error": "In our tests of r²SCAN on insulators without moments, the highest optical frequency at Γ, without any longitudinal shift, was typically 1.3% from the measured one (91 crystals) and the entropy at 298 K 1.2% (62), with nine in ten within about 6 and 4%, but one soft polar mode was 30% too low."}, "notes": ["The force constants are from frozen waves at 6 distinct wavevectors, on a superlattice that is at least 7 Å across.", "The LO–TO splitting is from Born charges and ε∞ found by perturbation theory with r²SCAN.", "The sums over the modes are given whether or not the crystal survives to each temperature, and leave out anharmonicity and thermal expansion.", "An instability between the calculated wavevectors could be missed, as could a weak one to a uniform strain.", "The Debye temperature is that of a Debye spectrum with the same mean frequency, and can lie far from the usual one, which rests on the sound waves.", "The dispersion's lines are in the reciprocal axes of the conventional cell, and run from Γ up to the wave that doubles the primitive cell. A point with * is interpolated, which is least sure for the lowest branches, and can make a real mode imaginary. At ζ = 0 the longitudinal modes have their shift for that direction. On a superlattice under 10 Å across, a low mode with * can be off by half or more, as one was in our test of HfVGe.", "Wavevectors q are in the reciprocal axes of the conventional cell."], "caution": "Some of these results are doubtful; see the notes after them.", "structure": {"cell": {"a": 12.816, "b": 3.6, "c": 6.91, "beta": 116.73}, "sites": [["Al", "4i", 0.1963, 0, 0.1158], ["P", "4i", 0.1844, 0, 0.442], ["Se", "4i", 0.3935, 0, 0.1376]], "relaxed_in": "r²SCAN+rVV10", "starting_structure": "a calculated one from the Alexandria database"}, "values": {"has_imaginary_modes": false, "highest_frequency_cm-1": 516, "optical_frequencies_at_gamma_cm-1": [90, 93, 114, 116, 166, 207, 249, 290, 307, 308, 333, 364, 427, 440, 505], "frequencies_at_zone_boundary_cm-1": {"q = (1, 0, 0)": [17, 32, 48, 81, 87, 109, 116, 172, 209, 251, 288, 307, 307, 333, 380, 429, 442, 516], "q = (1, 0, 1/2)": [39, 54, 59, 86, 87, 98, 125, 161, 231, 234, 272, 305, 310, 332, 403, 428, 483, 488], "q = (0, 0, 1/2)": [46, 47, 60, 83, 90, 97, 123, 160, 229, 231, 276, 305, 310, 333, 387, 428, 488, 488], "q = (1/2, 1/2, 1/2)": [80, 83, 97, 101, 153, 154, 168, 171, 227, 227, 284, 286, 328, 329, 378, 383, 454, 456], "q = (1/2, 1/2, 0)": [82, 84, 115, 116, 151, 152, 167, 167, 226, 226, 284, 286, 327, 327, 376, 381, 458, 461]}, "dispersion_cm-1": {"(ζ, 0, 0)": {"ζ = 0": [0, 0, 0, 90, 93, 114, 116, 166, 209, 249, 290, 307, 308, 333, 376, 427, 442, 505], "ζ = 1/4*": [7, 12, 19, 90, 91, 113, 116, 167, 209, 249, 289, 307, 308, 333, 376, 428, 442, 507], "ζ = 1/2*": [12, 23, 35, 86, 89, 111, 117, 170, 209, 250, 289, 306, 308, 333, 378, 428, 442, 510], "ζ = 3/4*": [16, 29, 45, 82, 87, 109, 116, 172, 209, 251, 288, 306, 308, 333, 380, 429, 442, 514], "ζ = 1": [17, 32, 48, 81, 87, 109, 116, 172, 209, 251, 288, 307, 307, 333, 380, 429, 442, 516]}, "(0, ζ, 0)": {"ζ = 0": [0, 0, 0, 90, 93, 115, 116, 166, 207, 249, 290, 308, 333, 347, 364, 427, 440, 505], "ζ = 1/4*": [44, 60, 79, 96, 111, 153, 156, 164, 204, 241, 276, 307, 330, 366, 371, 386, 440, 487], "ζ = 1/2*": [82, 83, 115, 116, 151, 152, 167, 167, 224, 228, 285, 286, 327, 327, 377, 381, 457, 462], "ζ = 3/4*": [52, 56, 72, 96, 111, 157, 159, 164, 206, 239, 275, 309, 331, 356, 379, 386, 437, 496], "ζ = 1": [17, 32, 48, 81, 87, 109, 116, 172, 209, 251, 288, 307, 307, 333, 380, 429, 442, 516]}, "(0, 0, ζ)": {"ζ = 0": [0, 0, 0, 90, 96, 114, 116, 166, 211, 249, 290, 307, 308, 333, 364, 427, 476, 505], "ζ = 1/8*": [9, 20, 28, 85, 98, 109, 119, 165, 212, 248, 286, 306, 308, 333, 368, 428, 475, 505], "ζ = 1/4*": [20, 38, 54, 75, 99, 102, 121, 163, 215, 246, 280, 306, 309, 333, 377, 428, 476, 502], "ζ = 3/8*": [33, 53, 60, 76, 95, 98, 122, 161, 221, 239, 277, 305, 310, 333, 385, 428, 480, 496], "ζ = 1/2": [46, 47, 60, 83, 90, 97, 123, 160, 229, 231, 276, 305, 310, 333, 387, 428, 488, 488]}}, "density_of_states": {"bin_width_cm-1": 40, "percent_of_modes": [2, 11, 13, 11, 7, 10, 6, 7, 10, 9, 3, 8, 3]}, "mean_frequency_cm-1": 237, "mean_frequency_by_element_cm-1": {"Al": 309, "P": 253, "Se": 149}, "debye_temperature_of_the_mean_frequency_K": 455, "widest_gap_cm-1": 18, "branch_groups": [{"branches": 8, "range_cm-1": [0, 185], "kinetic_energy_percent": {"Se": 55, "P": 31, "Al": 14}}, {"branches": 2, "range_cm-1": [203, 251], "kinetic_energy_percent": {"Se": 40, "P": 36, "Al": 24}}, {"branches": 6, "range_cm-1": [261, 429], "kinetic_energy_percent": {"Al": 51, "P": 36, "Se": 13}}, {"branches": 2, "range_cm-1": [437, 516], "kinetic_energy_percent": {"Al": 66, "P": 32}}], "zero_point_energy_meV_per_atom": 44.1, "vibrational_free_energy_meV_per_atom": {"50 K": 44, "100 K": 40, "200 K": 24, "298 K": -1, "600 K": -118, "1000 K": -331}, "vibrational_entropy_J_per_K_mol_atoms": {"50 K": 3.5, "100 K": 9.5, "200 K": 20.3, "298 K": 28.6, "600 K": 44.8, "1000 K": 57.2}, "isochoric_heat_capacity_J_per_K_mol_atoms": {"50 K": 5.8, "100 K": 12.0, "200 K": 19.1, "298 K": 21.8, "600 K": 24.1, "1000 K": 24.6}, "isochoric_specific_heat_at_298_K_J_per_g_K": 0.479, "mean_on_site_force_constant_N_per_m": {"Al": 177, "P": 148, "Se": 144}, "rms_displacement_along_one_axis_at_298_K_Å": {"Al": 0.123, "P": 0.132, "Se": 0.123}, "rms_displacement_along_one_axis_at_0_K_Å": {"Al": 0.055, "P": 0.058, "Se": 0.046}, "rms_displacement_by_axis_at_298_K_Å": {"Al": {"a": 0.14, "b": 0.099, "c": 0.123}, "P": {"a": 0.158, "b": 0.106, "c": 0.121}, "Se": {"a": 0.138, "b": 0.097, "c": 0.143}}}, "ground_state": {"method": "r²SCAN+rVV10", "program": "dft", "energy_above_hull_meV_per_atom": 131, "magnetic_order": "none"}, "notes_on_the_results": {"notes": ["The optical frequencies at Γ are without the shift of the longitudinal modes, which takes none above the highest.", "The zone's boundary is listed only where a wave doubles the cell. The softest mode there has 57% of its kinetic energy on Se, 23% on P and 20% on Al, and moves the atoms mostly along c.", "The displacements are rough, since they rest on long waves that slide layers, chains or molecules past one another.", "The remaining notes are on the crystal's structure and ground state.", "At its size, the gap in r²SCAN+rVV10 is typically 20 to 40% too narrow, by our tests, and can be under half the real one."]}, "run_times": {"this_property": ["r²SCAN+rVV10 single point (6 atoms, 384 k-points): 24 s on 4 vCPUs (Intel Xeon).", "r²SCAN+rVV10 single point, 48 runs: from 9 s (6 atoms, 384 k-points) to 32 s (12 atoms, 192 k-points) on 16 vCPUs, summing to 16 min.", "r²SCAN DFPT permittivity and Born charges with their ground state (6 atoms, 200 k-points, further k-points of its own for the field's response): 15 s on 16 vCPUs (AMD EPYC).", "phonopy, phonon spectrum and thermal properties from given force constants (6 atoms): 3 s on 4 vCPUs (Intel Xeon).", "phonopy, phonon density of states from given force constants (6 atoms): 2 s on 4 vCPUs (Intel Xeon).", "phonopy, phonon dispersion from given force constants (6 atoms): 1 s on 4 vCPUs (Intel Xeon).", "Together these used 4.3 vCPU-hours."]}}